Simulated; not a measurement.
{"formula": "Mg3V4(PO4)6", "space_group": "P-1", "property": "effective masses", "method": {"name": "r²SCAN+U without spin–orbit coupling or phonons, as the bare bands' conductivity masses, averaged over each edge's carriers at 300 K", "program": "The DFT code and BoltzTraP2 26.3.1"}, "notes": ["A carrier's mass is the harmonic mean over directions.", "The distance to the next band is the least at one k-point, among the states within 0.1 eV of the edge.", "The moments are held in their order, which a real crystal may have lost at 300 K. Another order, even of nearly the same energy, can halve or double a heavy mass.", "Values are capped at 50 mₑ. A heavier mass is only rough, and the interpolation's noise can make it far too light.", "These masses can depend strongly on the U, and with the same U two codes differed by a quarter in one of our tests. Real carriers in such a crystal may hop as small polarons, which are left out.", "The remaining notes are on the crystal's structure and ground state.", "In our tests on oxides, the gap in r²SCAN with a U missed measured ones by 0.5 eV on average, and was about as often too wide as too narrow.", "r²SCAN+U can choose the wrong magnetic order, or give one to a crystal that really has none."], "caution": "Some of these results are doubtful; see the notes after them.", "values": {"electron_mass_mₑ": "over 50", "electron_masses_by_direction_mₑ": {"at 15° from [011]": "over 50", "at 12° from a": "over 50", "at 16° from [01−1]": "over 50"}, "electron_density_of_states_mass_mₑ": 24, "effective_density_of_conduction_states_at_300_K_per_cm3": 3e+21, "distance_to_the_next_conduction_band_of_its_spin_eV": 0.01, "hole_mass_mₑ": "over 50", "hole_masses_by_direction_mₑ": {"at 24° from [111]": "over 50", "at 6° from [1−1−1]": "over 50", "at 10° from [01−1]": "over 50"}, "hole_density_of_states_mass_mₑ": 20, "effective_density_of_valence_states_at_300_K_per_cm3": 2.2e+21, "distance_to_the_next_valence_band_of_its_spin_eV": 0.02}, "structure": {"cell": {"a": 6.347, "b": 7.905, "c": 9.33, "alpha": 105.43, "beta": 108.62, "gamma": 101.25}, "sites": [["Mg", "1a", 0, 0, 0], ["Mg", "2i", 0.2797, 0.8109, 0.2894], ["V", "2i", 0.0467, 0.7152, 0.5223], ["V", "2i", 0.3894, 0.4632, 0.1156], ["P", "2i", 0.0869, 0.5903, 0.8335], ["P", "2i", 0.2274, 0.1442, 0.7694], ["P", "2i", 0.3932, 0.2303, 0.3666], ["O", "2i", 0.0144, 0.1811, 0.66], ["O", "2i", 0.0623, 0.541, 0.654], ["O", "2i", 0.1036, 0.7849, 0.9139], ["O", "2i", 0.1238, 0.5427, 0.1636], ["O", "2i", 0.2131, 0.9441, 0.7078], ["O", "2i", 0.2286, 0.1998, 0.9427], ["O", "2i", 0.2438, 0.2797, 0.4609], ["O", "2i", 0.2683, 0.0377, 0.235], ["O", "2i", 0.3079, 0.5401, 0.9191], ["O", "2i", 0.3743, 0.7685, 0.5072], ["O", "2i", 0.4509, 0.3671, 0.2858], ["O", "2i", 0.4571, 0.2622, 0.771]], "relaxed_in": "r²SCAN+U (U = 1 eV on V)", "starting_structure": "a calculated one from the Materials Project"}, "ground_state": {"method": "r²SCAN+U", "program": "dft", "energy_above_hull_meV_per_atom": 0, "magnetic_order": "antiferromagnetic"}, "notes_on_the_results": {"notes": ["Electrons: 290 mₑ at 15° from [011], 650 at 12° from a and 1900 at 16° from [01−1], with a harmonic mean of 550. Their density-of-states mass, with all bands and valleys, is 24.1 mₑ. At the edge's own wavevector, the next band of its spin lies 0.03 eV higher. Among the states within 0.1 eV of the edge, that vertical distance falls to about 0.01 eV.", "Holes: 150 mₑ at 24° from [111], 190 at 6° from [1−1−1] and 2100 at 10° from [01−1], with a harmonic mean of 240. Their density-of-states mass, with all bands and valleys, is 19.6 mₑ. At the edge's own wavevector, the next band of its spin lies 0.06 eV lower. Among the states within 0.1 eV of the edge, that vertical distance falls to about 0.02 eV.", "The gap of these bands, 1.69 eV, is well under HSE06's, 3.28, but HSE06 can overstate the gaps of such compounds, so either may be the nearer.", "The magnetic cell is twice as large as the crystal's primitive cell. That folds the bands, so the next band can be the same one, brought from another wavevector."], "on_the_method": {"known_error": "We have no test on magnets or on bands as narrow as its electrons' and holes', whose masses depend strongly on the functional and the U, and whose real carriers often hop as small polarons."}}, "run_times": {"this_property": ["r²SCAN+U single point with band energies, 7 runs (74 atoms, 48 k-points, spin-polarised): from 70 s (bands at 1 k-point) to 6.4 min (bands at 160 k-points) on 16 vCPUs (AMD EPYC), summing to 28 min.", "BoltzTraP2, band interpolation and Boltzmann transport (74 atoms, 24 bands, 42 irreducible k-points): 5 s on 4 vCPUs (AMD EPYC).", "Together these used 7.4 vCPU-hours."]}}